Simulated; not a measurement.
{"property": "binding energies and charge levels of a defect pair", "host": "α-quartz SiO₂", "formula": "SiO2", "space_group": "P3_221", "defect": "As on a site of Si next to N on a site of O", "symbol": "As_Si–N_O", "method": "The defects' values and the gaps are calculated by DFT, and not measured. The main ones are the hybrid HSE06's, with PBE0's and r²SCAN's beside them where those were obtained. The program is the DFT code, a plane-wave PAW code, at 420 eV, with one mean-value k-point in each supercell. In every functional the cell is held at r²SCAN's lattice, and the host's sites and the distances between them are r²SCAN's. At each charge r²SCAN relaxed many starts in the small cell (sites, bonds made or broken, spins and random moves), and the best of those in the main cell. HSE06 then relaxed the best few at the charges that might be stable, with further starts where a carrier might settle on one atom. PBE0, whose gap is wider, relaxed HSE06's lowest states again. Charged cells have Kumagai and Oba's correction (Phys. Rev. B 89, 195205), by our own code, with the static permittivity. Band edges are the perfect crystal's in the same functional, a hybrid's from a coarse mesh plus r²SCAN's change to a fine one, and they aren't shifted to the measured gap. As a check of the size, r²SCAN's lowest structures were relaxed again in the large cell. There is no spin–orbit coupling, dispersion term or vibrational energy. Each run's spin is collinear and fixed. Open shells with no net spin were tried only on dangling bonds in a covalent crystal, or where some moments had turned over by themselves. Holes on separate anions were mostly tried only with parallel spins, so their net spin is undecided.", "known_error": "Against 60 measured levels of pairs, most of them in Si and none a deep one in an oxide, this method's HSE06 missed by 0.09 eV on average and by at most 0.42, so close levels or spins may be in the wrong order, and 14 of the 60 came out metastable or at or beyond a band's edge. Against 18 measured binding energies HSE06 missed by 0.21 eV on average and by at most 0.74, nearly always binding too strongly. Other functionals' values weren't checked against measurements. Levels in wide-gap oxides and nitrides are probably less sure, since they move with the share of exact exchange. The large cell moved about 95% of r²SCAN's levels and bindings by 0.09 eV or less, though it tends to move a layered host's further. Searching 61 defects again, with three times the random moves, found a lower state in HSE06 for 5 of them, by 0.2 to 0.5 eV, and at 7 of 183 stable charges.", "definitions": "The two parts are nearest neighbours of their kinds of site, and an interstitial lies beside its partner or on an atom beside it. A binding energy is the separate parts' energy less the pair's, so it's positive where they attract. At a fixed charge the parts share it in the cheapest way that their counted states allow, which may leave a hole (h⁺) or an electron (e⁻) to the crystal. At a given Fermi level each has its own stable charge, and electrons come and go at that level. A neutral defect is the lowest of its neutral state and its charged ones with their carriers given to the crystal, at the band's edge or self-trapped. Each charge has the lowest sites, shape and spin that were found for it, so a level may join states on unlike sites. Levels are thermodynamic. Stable charges, structures and unlabelled values are HSE06's. A level at or just beyond an edge is of a localised state, and may lie inside the real gap, above all where HSE06's is too narrow. Another functional's values are for the same charges, from its own valence band, and may lie outside its own gap. They're left out where no such state was obtained in it, or its lowest isn't counted. A state isn't counted if a carrier has over 30% of its weight spread on the far half of the atoms, so shallow, hydrogen-like levels are missing, and such a donor or acceptor shows as charged across the gap. Nor is one in which the host breaks down at an extreme charge, by joining its anions with more holes than the parts bring or by further atoms leaving their sites, though most that have a milder charge's shape do count, as do most pairs with v_O at +2. Such states weren't searched in full. A state's energy is its cell's less the perfect cell's, with its electrons exchanged at the valence band's top and no reservoir for its atoms. Its nearest atoms are in Å from its middle. An atom's moment is the spin in its share of the cell, which can be a neighbour's dangling bond's. A small v is a vacancy.", "notes_with_values_in_HSE06_unless_they_name_another_method": ["Some of these results are doubtful; see the notes after them."], "band_gap_eV": {"HSE06": 7.78, "PBE0": 8.55, "r2SCAN": 6.6}, "binding_energies": {"at_fixed_charge": [{"reaction": "As_Si(+1) + N_O(0) → As_Si–N_O(+1)", "binding_eV": {"HSE06": 0.6, "PBE0": 0.6, "r2SCAN": 0.64, "r2SCAN_in_the_large_cell": 0.64}}, {"reaction": "As_Si(+1) + N_O(-1) → As_Si–N_O(0)", "binding_eV": {"HSE06": 2.76, "PBE0": 2.76, "r2SCAN": 2.76, "r2SCAN_in_the_large_cell": 2.76}}, {"reaction": "As_Si(-1) + N_O(-1) → As_Si–N_O(-2)", "binding_eV": {"HSE06": -0.44, "PBE0": -0.44, "r2SCAN": -0.46, "r2SCAN_in_the_large_cell": -0.43}}], "by_fermi_level_in_HSE06": [{"fermi_level": "the valence band's top", "reaction": "As_Si(+1) + N_O(+1) + e⁻ → As_Si–N_O(+1)", "binding_eV": {"HSE06": -0.72}}, {"fermi_level": "mid-gap", "reaction": "As_Si(+1) + N_O(-1) → As_Si–N_O(0)", "binding_eV": {"HSE06": 2.76}}, {"fermi_level": "the conduction band's bottom", "reaction": "As_Si(-1) + N_O(-1) → As_Si–N_O(-2)", "binding_eV": {"HSE06": -0.44}}], "between_neutral_defects_in_HSE06": {"binding_eV": {"HSE06": 3.46}, "with_their_carriers_in_the_crystal": []}, "further_apart_in_r2SCAN": {"charge": 0, "about": "Some pairings beyond nearest neighbours, on the nearest pair's kinds of site, each relaxed once at its spin, with no search. A negative energy means that it's bound more strongly.", "pairings": [{"sites_apart_Å": 3.53, "energy_above_the_nearest_pair_eV": {"r2SCAN": 1.66}}, {"sites_apart_Å": 3.53, "energy_above_the_nearest_pair_eV": {"r2SCAN": 1.68}}, {"sites_apart_Å": 3.62, "energy_above_the_nearest_pair_eV": {"r2SCAN": 1.9}}]}}, "stable_charges_in_HSE06": [1, 0, -2], "charge_transition_levels": [{"transition": "(+1/0)", "above_valence_band_eV": {"HSE06": 1.58, "PBE0": 1.98, "r2SCAN": 0.79, "r2SCAN_in_the_large_cell": 0.78}, "below_conduction_band_in_HSE06_eV": 6.2}, {"transition": "(0/-2)", "above_valence_band_eV": {"HSE06": 5.99, "PBE0": 6.38, "r2SCAN": 5.07, "r2SCAN_in_the_large_cell": 5.07}, "below_conduction_band_in_HSE06_eV": 1.8}], "levels_of_metastable_charges_between": [{"transition": "(0/-1)", "above_valence_band_eV": {"HSE06": 6.38, "r2SCAN": 5.34}, "below_conduction_band_in_HSE06_eV": 1.41}, {"transition": "(-1/-2)", "above_valence_band_eV": {"HSE06": 5.6, "r2SCAN": 4.8}, "below_conduction_band_in_HSE06_eV": 2.19}], "parts_alone": {"As_Si": {"stable_charges_in_HSE06": [1, -1], "charge_transition_levels": [{"transition": "(+1/-1)", "above_valence_band_eV": {"HSE06": 4.39, "PBE0": 4.78, "r2SCAN": 3.46, "r2SCAN_in_the_large_cell": 3.47}, "below_conduction_band_in_HSE06_eV": 3.39}], "levels_of_metastable_charges_between": [{"transition": "(+1/0)", "above_valence_band_eV": {"HSE06": 4.45, "PBE0": 4.84, "r2SCAN": 3.43, "r2SCAN_in_the_large_cell": 3.41}, "below_conduction_band_in_HSE06_eV": 3.34}, {"transition": "(0/-1)", "above_valence_band_eV": {"HSE06": 4.33, "PBE0": 4.72, "r2SCAN": 3.5, "r2SCAN_in_the_large_cell": 3.53}, "below_conduction_band_in_HSE06_eV": 3.45}]}, "N_O": {"stable_charges_in_HSE06": [1, 0, -1], "charge_transition_levels": [{"transition": "(+1/0)", "above_valence_band_eV": {"HSE06": 1.32, "PBE0": 1.71, "r2SCAN": 0.52, "r2SCAN_in_the_large_cell": 0.52}, "below_conduction_band_in_HSE06_eV": 6.47}, {"transition": "(0/-1)", "above_valence_band_eV": {"HSE06": 3.74, "PBE0": 4.14, "r2SCAN": 2.9, "r2SCAN_in_the_large_cell": 2.91}, "below_conduction_band_in_HSE06_eV": 4.04}]}}, "states": [{"method": "HSE06", "charge": 2, "stable_for_fermi_levels_eV": null, "net_spin_μB": 0, "structure": "One As lies on a 4-fold site of Si, with 3 O at 1.66 to 1.68 Å and 1 N at 1.80 Å. One N lies 0.95 Å from a 2-fold site of O, with 1 O at 1.57 Å, 1 Si at 1.70 Å and 1 As at 1.80 Å. Those two atoms are 1.80 Å apart.", "energy_eV": {"HSE06": -4031.315}, "of_which_Kumagai_Oba_correction_eV": 1.556}, {"method": "HSE06", "charge": 1, "stable_for_fermi_levels_eV": [0.0, 1.58], "net_spin_μB": 1, "structure": "One As lies on a 4-fold site of Si, with 3 O at 1.67 to 1.68 Å and 1 N at 1.76 Å. One N lies on a 2-fold site of O, with 1 As at 1.76 Å and 1 Si at 1.76 Å. Those two atoms are 1.76 Å apart. Its largest moments, in μB, are 0.88 on N.", "energy_eV": {"HSE06": -4032.47}, "of_which_Kumagai_Oba_correction_eV": 0.435, "nearest_atoms": ["As 0.06 0.60 0.64", "N -0.06 -0.60 -0.64", "O -0.45 2.07 0.03", "O 1.57 0.91 1.29", "O -0.92 0.04 1.89", "Si 1.11 -1.79 -1.20"]}, {"method": "HSE06", "charge": 0, "stable_for_fermi_levels_eV": [1.58, 5.99], "net_spin_μB": 0, "structure": "One As lies on a 4-fold site of Si, with 1 N at 1.65 Å and 3 O at 1.71 Å. One N lies on a 2-fold site of O, with 1 As at 1.65 Å and 1 Si at 1.66 Å. Those two atoms are 1.65 Å apart.", "energy_eV": {"HSE06": -4030.889}, "of_which_Kumagai_Oba_correction_eV": 0, "nearest_atoms": ["As 0.04 0.53 0.63", "N -0.04 -0.53 -0.63", "Si 1.04 -1.69 -1.13", "O -0.55 2.07 0.19", "O 1.52 0.94 1.37", "O -0.91 0.11 2.00"]}, {"method": "HSE06", "charge": -1, "stable_for_fermi_levels_eV": null, "net_spin_μB": 1, "structure": "One As lies on a 4-fold site of Si, with 1 N at 1.69 Å and 3 O at 1.80 to 1.95 Å. One N lies on a 2-fold site of O, with 1 Si at 1.64 Å and 1 As at 1.69 Å. Those two atoms are 1.69 Å apart. Its largest moments, in μB, are 0.37 on As, 0.23 on O, 0.20 on O and 0.10 on N.", "energy_eV": {"HSE06": -4024.511}, "of_which_Kumagai_Oba_correction_eV": 0.29}, {"method": "HSE06", "charge": -2, "stable_for_fermi_levels_eV": [5.99, 7.78], "net_spin_μB": 0, "structure": "One O lies between the sites, with 2 Si at 1.61 to 1.78 Å. One As lies on a 4-fold site of Si, with 1 N at 1.72 Å and 2 O at 1.84 to 1.85 Å. One N lies on a 2-fold site of O, with 1 Si at 1.63 Å and 1 As at 1.72 Å. A 2-fold site of O is empty, 1.57 Å from the O, 1.37 Å from the As and 2.71 Å from the N. Of the host's other atoms, these have drawn together: Si–Si from 3.06 to 2.50 Å.", "energy_eV": {"HSE06": -4018.913}, "of_which_Kumagai_Oba_correction_eV": 1.175, "nearest_atoms": ["O -0.78 1.65 -0.37", "As 0.66 -0.70 -0.16", "N -0.06 -1.40 1.24", "Si -1.11 1.43 -1.93", "Si -1.60 -1.17 1.75", "Si -1.71 3.16 -0.23", "O 2.42 -0.77 0.36", "O 0.69 -2.18 -1.27", "O -2.14 2.70 -1.87"], "next_state_found": {"method": "HSE06", "higher_by_eV": {"HSE06": 0.07}, "net_spin_μB": 0, "structure": "One O lies between the sites, with 2 Si at 1.61 to 1.78 Å. One As lies 0.35 Å from a 4-fold site of Si, with 1 N at 1.70 Å and 2 O at 1.85 to 1.87 Å. One N lies on a 2-fold site of O, with 1 Si at 1.62 Å and 1 As at 1.70 Å. A 2-fold site of O is empty, 1.61 Å from the O, 1.36 Å from the As and 2.70 Å from the N. Of the host's other atoms, these have drawn together: Si–Si from 3.06 to 2.49 Å."}}], "search": {"charges_tried": [-4, -3, -2, -1, 0, 1, 2], "r2SCAN_relaxations_in_the_small_cell": 339, "r2SCAN_relaxations_in_the_main_cell": 38, "HSE06_relaxations": 22}, "host_crystal": {"lattice": "relaxed in r²SCAN", "primitive_cell_Å": ["4.9208 0.0000 0.0000", "-2.4604 4.2615 0.0000", "0.0000 0.0000 5.4165"], "atoms_Å": ["Si 2.3079 0.0000 3.6110", "Si -1.1539 1.9987 1.8055", "Si 1.3064 2.2628 0.0000", "O -1.0889 3.1153 2.9720", "O 0.3069 1.7608 1.1665", "O 0.7820 3.6469 4.7775", "O 3.2424 0.6146 2.4444", "O 1.3715 1.1462 4.2499", "O 2.7673 2.5007 0.6389"], "static_permittivity_in_r2SCAN_xx_yy_zz": [4.4, 4.4, 4.6], "supercells": {"small": {"atoms": 72, "nearest_image_Å": 10.1}, "main": {"atoms": 144, "nearest_image_Å": 13, "matrix": [[-2, 1, 0], [-2, -3, 0], [2, 1, 2]], "k_point": [0.23, -0.23, -0.25]}, "large": {"atoms": 288, "nearest_image_Å": 16.9}}}, "notes_on_the_results": {"notes_with_values_in_HSE06_unless_they_name_another_method": ["As_Si–N_O(-2) has more of the host's atoms off their sites than at 0, so its further carriers may be held by the rearranged host as much as by the defect."]}, "run_times": ["search of many r²SCAN relaxations, four at a time, in the small cell, 10 runs (72 atoms): 634 to 1,165 s each on 16 vCPUs (AMD EPYC).", "r²SCAN relaxation, in the main cell, 42 runs: 29 to 303 s each on 8 vCPUs (AMD EPYC).", "HSE06 band edges, in the primitive cell (9 atoms): 14 s on 32 vCPUs (AMD EPYC).", "r²SCAN band edges, in the primitive cell, 2 runs (9 atoms): 5 to 16 s each on 32 vCPUs (AMD EPYC).", "HSE06 relaxation, in the main cell, 23 runs: 5 to 19 s each on one H100.", "r²SCAN relaxation, in the large cell: 27 s on 32 vCPUs (AMD EPYC).", "r²SCAN relaxation, in the large cell, 3 runs: 5 to 8 s each on one H100.", "PBE0 relaxation, in the main cell, 4 runs: 5 to 7 s each on one H100.", "PBE0 band edges, in the primitive cell (9 atoms): 12 s on 32 vCPUs (AMD EPYC)."]}